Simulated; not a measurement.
{"formula": "LaAlO3", "space_group": "R-3c", "property": "a dopant's or impurity's charge states, levels and formation energy", "of": {"defect": "Hf on Al's site"}, "series": ["Guests on Al's site in LaAlO3 (R-3c)", "Hf on Al's site in different crystals"], "results": {"r²SCAN": {"method": {"name": "r²SCAN supercell at one k-point, searched from several starting structures in PBEsol, corrected for its size, and set against HSE06's band edges", "program": "VASP 6.6.1 for the supercells and the alignment of the band edges, and our DFT code for the host's permittivities, gap in HSE06 and competing phases, with our own scripts for the search, the relaxations and the size correction", "known_error": "As it's run here, against 33 measured levels of 4d and 5d metals on a site (21 in Si or Ge), this method was 0.18 eV off on average, or 14% of the gap (35% at worst), and mostly too high, where guessing mid-gap is 26% off. Any that it didn't find in the gap (5) count as at its edge. That passed our mark. As it's run here, 16 levels of single donors were 0.12 eV from measured ones on average, or 39% of their mean depth. It gave no value for 4 more, which may be the harder ones. The tests of the method as it's run here weren't blind: the calculation, and our rules for which values count, were refined after results on those cases had been seen, though nothing was fitted to them. With earlier builds and no larger supercell, a blind test missed our pass mark on 20 donors, whose depths were 0.15 eV from measured ones on average (75% of the mean depth). Formation energies were checked only for 8 interstitial 3d metals in Si, and were 0.43 eV (16%) from measured ones on average, and mostly too low.", "formation_energies": "They are VASP's, all raised by 0.29 eV, which is our DFT code's difference from it on single points at a charge of +1, each with its own elements. That is because VASP's PAW files here are lighter."}, "values": {"host_band_gap_in_HSE06_eV": 5.32, "stable_charges": [1, 0], "further_charges_may_be_stable": true, "transition_levels": [{"charges": "+1/0", "above_valence_band_eV": null, "below_conduction_band_eV": null}], "formation_energy_with_fermi_level_at_valence_band_top_eV": {"+1": -3.02, "0": null}, "formation_energy_with_fermi_level_in_mid_gap_eV": -0.36, "growth_for_these_energies": {"favours_the_defect": "most", "chemical_potentials_from_elements_at_0_K_eV": {"Hf": -0.7, "Al": -0.43}, "in_equilibrium_with": ["solid LaAl₂ from the Materials Project", "solid La₂O₃ from the Materials Project", "solid La₂Hf₂O₇ from the Materials Project"]}, "unpaired_electrons": {"+1": 0, "0": 1}}, "bader_charges": {"method": "Bader's partition of r²SCAN's density in our DFT code, on VASP's structures and spins, in units of e. They are usually much smaller than formal charges.", "by_the_cell's_charge": {"+1": {"guest": 2.62, "atom_that_it_replaces": 2.6, "nearest_neighbours": [{"element": "O", "count": 6, "mean_charge": -1.48, "in_the_perfect_crystal": -1.58}]}}}, "second_code": {"method": "Our DFT code repeated the stable states in r²SCAN as single points on VASP's structures and spins, with its own PAW files and its own energies of the elements. It then searched each for a lower electronic state, with the spin free and the atoms held. The structures, the band edges, any change in a larger supercell and any hydrogen-like estimate are taken from the first calculation, so those aren't checked. For a localised carrier only the closed shell at its structure was repeated, since its energy is taken from that.", "formation_energy_from_the_elements_in_mid_gap": {"dft_eV": -0.63, "difference_as_percent": 31.3}, "search_by_charge": {"+1": "It found no state more than 0.05 eV lower."}}}, "HSE06": {"method": {"name": "HSE06 supercell at one k-point, with the atoms relaxed from where r²SCAN left them after a search in PBEsol, and corrected for its size", "program": "Our DFT code, after the semilocal runs in VASP 6.6.1, with our own scripts for the search, the relaxations and the size correction", "known_error": "As it's run here, against 33 measured levels of 4d and 5d metals on a site (21 in Si or Ge), this method was 0.12 eV off on average, or 10% of the gap (32% at worst), and mostly too high, where guessing mid-gap is 26% off. Any that it didn't find in the gap (6) count as at its edge. That passed our mark. As it's run here, 19 levels of single donors were 0.10 eV from measured ones on average, or 32% of their mean depth. It gave no value for 1 more, which may be the harder ones. The tests of the method as it's run here weren't blind: the calculation, and our rules for which values count, were refined after results on those cases had been seen, though nothing was fitted to them. With an earlier build of VASP, no larger supercell and the atoms held, a blind test missed our pass mark on 20 donors, whose depths were 0.13 eV from measured ones on average (59% of the mean depth)."}, "values": {"host_band_gap_eV": 5.48, "stable_charges": null, "transition_levels": [{"charges": "+1/0", "above_valence_band_eV": null, "below_conduction_band_eV": null}]}}, "DD-RSH-CAM": {"method": {"name": "DD-RSH-CAM supercell at one k-point, with the atoms relaxed from where r²SCAN left them after a search in PBEsol, and corrected for its size", "program": "Our DFT code, after the semilocal runs in VASP 6.6.1, with our own scripts for the search, the relaxations and the size correction", "known_error": "As it's run here, against 31 measured levels of 4d and 5d metals on a site (21 in Si or Ge), this method was 0.17 eV off on average, or 13% of the gap (32% at worst), and mostly too high, where guessing mid-gap is 25% off. Any that it didn't find in the gap (6) count as at its edge. That passed our mark. It gave no value for 2 more. As it's run here, 20 levels of single donors were 0.15 eV from measured ones on average, or 50% of their mean depth, and mostly too deep. The tests of the method as it's run here weren't blind: the calculation, and our rules for which values count, were refined after results on those cases had been seen, though nothing was fitted to them. With an earlier build of VASP, no larger supercell and the atoms held, a blind test missed our pass mark on 17 donors, whose depths were 0.19 eV from measured ones on average (79% of the mean depth)."}, "values": {"host_band_gap_eV": 6.42, "stable_charges": null, "transition_levels": [{"charges": "+1/0", "above_valence_band_eV": null, "below_conduction_band_eV": null}]}}}, "formation_energy_from_the_elements_in_mid_gap": {"about": "The guest comes from its element at 0 K, and any atom that it replaces returns to its own, so no compound limits their chemical potentials. The Fermi level is in the middle of HSE06's gap, and each method has its own lowest charge there. The elements have r²SCAN's structures and magnetic orders in each method, but for weak moments and moves worth under 0.05 eV, and any change that r²SCAN found in a larger supercell is added in each. Unless it's noted otherwise, the r²SCAN and rev-vdW-DF2 values are VASP's, shifted by our DFT code's difference from it on single points in r²SCAN. The HSE06 value comes from the same code and supercells as its levels, with no dispersion forces. The rev-vdW-DF2 value comes from single points in VASP on r²SCAN's structures and spins, at each charge within 0.5 eV of the lowest in r²SCAN. HSE06's and rev-vdW-DF2's formation energies haven't been checked against measurements. HSE06's value rests on elemental Hf, and a hybrid is poorly suited to a metal with partly filled d bands. The shift of VASP's values is 0.29 eV upwards.", "r²SCAN": {"program": "VASP, shifted towards our DFT code", "charge": 1, "energy_eV": -0.63}, "HSE06": {"program": "our DFT code", "charge": 1, "energy_eV": -0.62, "by_charge_with_fermi_level_at_valence_band_top_eV": {"+1": -3.36}}, "rev-vdW-DF2": {"program": "VASP, shifted towards our DFT code", "charge": 1, "energy_eV": -0.29}, "agreement": {"on_the_sign": "they agree", "spread_eV": 0.34, "spread_as_percent_of_the_mean_size": 66}}, "explaining_quantities": {"about": "These are for the first supercell, and the charges that came out stable, except those whose energy is only an estimate. Each functional relaxes from the last one's structure, and stops once it's predicted to gain under 8 meV more (16 in r²SCAN, after its first step), so distances may be a few hundredths of an Å off its own minimum, or still the last one's. One k-point can split bonds that should be equal, by as much as 6% for a soft centre in a narrow gap, and so a splitting of that size doesn't show a real distortion. A guest's move off its site may be false too. Orbitals are Kohn–Sham ones at the supercell's one k-point, which misses the band edges, and count from that functional's own valence-band top with no correction for the cell's charge, so they aren't transition levels. The nearest atoms needn't all be bonded.", "host_band_edges_on_r²SCAN's_structure_with_the_mean_potentials_aligned": {"r²SCAN": {"valence_band_top_eV": 0.0, "conduction_band_bottom_eV": 4.39}, "HSE06": {"valence_band_top_eV": -0.78, "conduction_band_bottom_eV": 4.54}}, "host_static_permittivity_in_r²SCAN_principal_values": [26.1, 26.1, 29.2], "r²SCAN": {"moments_and_shares": "within VASP's atomic spheres", "nearest_atoms_of_the_replaced_atom_Å": {"O": [1.9, 1.9, 1.9, 1.9, 1.9, 1.9]}, "by_charge": {"+1": {"nearest_atoms_Å": {"O": [2.01, 2.01, 2.01, 2.01, 2.01, 2.01]}, "guest_off_its_site_Å": 0.0, "largest_move_of_a_host_atom_Å": 0.15, "the_cell's_moment_μB": 0, "highest_filled_orbital": {"eV": -0.1, "percent_on_the_guest": 0}, "lowest_empty_orbital": {"eV": 4.78, "percent_on_the_guest": 1}}, "0": {"is_settled": false, "nearest_atoms_Å": {"O": [2.01, 2.02, 2.02, 2.04, 2.04, 2.04]}, "guest_off_its_site_Å": 0.04, "largest_move_of_a_host_atom_Å": 0.19, "percent_of_the_trapped_carrier_on_the_guest": 18}}}, "HSE06": {"moments_and_shares": "Hirshfeld's and Voronoi's, in our DFT code", "nearest_atoms_of_the_replaced_atom_Å": {"O": [1.9, 1.9, 1.91, 1.91, 1.91, 1.91]}, "by_charge": {"+1": {"is_settled": false, "nearest_atoms_Å": {"O": [2.02, 2.02, 2.02, 2.02, 2.02, 2.02]}, "guest_off_its_site_Å": 0.0, "largest_move_of_a_host_atom_Å": 0.15, "the_cell's_moment_μB": 0, "highest_filled_orbital": {"eV": -0.1, "percent_on_the_guest": 0}, "lowest_empty_orbital": {"eV": 5.96, "percent_on_the_guest": 1}}}}, "DD-RSH-CAM": {"moments_and_shares": "Hirshfeld's and Voronoi's, in our DFT code", "nearest_atoms_of_the_replaced_atom_Å": {"O": [1.9, 1.9, 1.9, 1.9, 1.91, 1.91]}, "by_charge": {"+1": {"is_settled": false, "nearest_atoms_Å": {"O": [2.02, 2.02, 2.02, 2.02, 2.02, 2.02]}, "guest_off_its_site_Å": 0.0, "largest_move_of_a_host_atom_Å": 0.15, "the_cell's_moment_μB": 0, "highest_filled_orbital": {"eV": -0.11, "percent_on_the_guest": 0}, "lowest_empty_orbital": {"eV": 6.98, "percent_on_the_guest": 1}}}}}, "structure": {"host": {"relaxed_in": "r²SCAN", "relaxed_by": "our DFT code", "cell": {"a": 5.369, "c": 13.111}, "sites": [["La", "6a", 0, 0, 0.25], ["Al", "6b", 0, 0, 0], ["O", "18e", 0.47, 0, 0.25]], "starting_structure": "a measured one from the Crystallography Open Database"}, "defect_in_r²SCAN": {"supercell_vectors_Å": [[-5.369, 3.1, 8.74], [-5.369, -3.1, -8.74], [0.0, -6.199, 8.74]], "the_16_nearest_atoms_from_the_guest_by_charge_Å": {"+1": [["O", -1.28, 1.04, -1.15], ["O", 1.28, -1.04, 1.15], ["O", 1.54, 0.58, -1.17], ["O", -1.54, -0.58, 1.16], ["O", -0.27, -1.64, -1.14], ["O", 0.27, 1.64, 1.14], ["La", 0.0, 0.0, 3.35], ["La", 0.0, 0.0, -3.36], ["La", 2.78, 1.59, 1.11], ["La", -2.78, -1.59, -1.12], ["La", 2.77, -1.61, -1.11], ["La", -2.77, 1.61, 1.11], ["La", -0.01, -3.2, 1.12], ["La", 0.01, 3.2, -1.12], ["Al", -2.72, -1.55, 2.21], ["Al", 2.71, -1.57, 2.21]], "0, not settled": [["O", -1.59, -0.59, 1.08], ["O", 1.33, -1.09, 1.05], ["O", 0.27, 1.7, 1.06], ["O", 1.55, 0.59, -1.19], ["O", -1.3, 1.05, -1.17], ["O", -0.27, -1.65, -1.17], ["La", -0.01, 0.02, 3.18], ["La", -0.01, 0.0, -3.34], ["La", 2.77, 1.58, 1.07], ["La", -2.76, 1.61, 1.07], ["La", -0.01, -3.2, 1.06], ["La", 2.76, -1.6, -1.14], ["La", -2.77, -1.58, -1.15], ["La", -0.01, 3.2, -1.17], ["Al", -2.73, -1.56, 2.16], ["Al", 2.72, -1.58, 2.16]]}}}, "notes": {"on all the methods": ["Charges from +1 to −1 were calculated, in a supercell of 80 atoms whose images lie 10.7 Å apart. There, at one mean-value k-point, away from Γ, VASP relaxed 13 defect structures with PBEsol, and then, with r²SCAN, the best at each charge that the defect held. A relaxation stops, often at its first step in the second functional, once it is predicted to gain under 4 meV more in the first or 8 meV in the second (16 after its first step), and that gain is counted. One that runs out of steps may have up to 50 meV left. The size correction (after Kumagai and Oba) uses a static permittivity of 26 to 29 by axis. Of the structures in PBEsol, 4 began from random distortions, at a charge of +1. Where PBEsol left other forms near the best there, the lowest few were relaxed in r²SCAN too. That stage found no clearly lower state that is counted.", "With r²SCAN, VASP also ran the states that are stable or nearly so in a larger supercell, of 200 atoms whose images lie 14.2 Å apart, but not every run there finished and came to rest. So they all keep the first cell's energies.", "Only the nearest neighbours are listed, so longer bonds may be left out.", "Every value leaves out spin–orbit coupling, which in r²SCAN hardly changes the host's gap. It is strong in the 5d shell of Hf, so any level or spin that involves that shell is less sure.", "The host was relaxed with its symmetry kept. On a coarser k-mesh that both codes took, VASP's gap with the supercell's PAW files differs from our DFT code's in HSE06 by +0.005 eV (+0.1%), and in DD-RSH-CAM by +0.012 eV (+0.2%).", "DD-RSH-CAM's share of exact exchange comes from the electronic permittivity in r²SCAN, and wasn't made self-consistent. Fitted to the screening in the random-phase approximation on r²SCAN's bands, its inverse range is 1.53 Å⁻¹.", "The search can still miss a lower structure. In 91 settled defects of a random sample, twelve further random starting structures at each charge that they held lowered the least energy at some Fermi level by over 0.1 eV in 11, in r²SCAN's first supercell. The median of those falls was 0.4 eV (17% of the gap), and the largest 1.9 eV. Counting unstable charges too, 27 of 424 states fell by over 0.1 eV. This record's values include no such further random structures.", "To scale any error here, 0.1 eV is 1.9% of this crystal's gap in HSE06. The tests and other runs of ours that the methods' notes cite mostly used earlier builds of the programs."], "on r²SCAN": ["Aligned by the mean electrostatic potential, HSE06's valence-band top lies 0.78 eV below r²SCAN's, and its conduction-band bottom 0.14 eV above r²SCAN's, whose gap is 4.39 eV with the supercell's settings. Unless it is said below, a deep level stays put while those edges move, so its depth changes by that edge's shift.", "It isn't known whether the defect can turn negative.", "At a charge of +1, it has 6 O at 2.01 Å, where Al had 6 O at 1.90 Å. At a charge of 0 the defect has the localised electron. 67% of its orbital is on one La, with 18% on one Hf nearby. The La's 12 bonds to O, of 2.51 to 2.88 Å, change by between −0.05 and +0.13 Å.", "The following capture's numbers are only for information, and aren't settled, since the energy of one of its two charges isn't. At a charge of 0 the defect can capture a hole from the valence-band top, which frees 5.17 eV. The atoms then move, by 2.1 amu^½ Å in mass-weighted distance, and give 0.83 eV to phonons, so the emission peaks at 4.34 eV. Of that relaxation, 0.38 eV is the correction for the cell's size, mostly for the ions' polarisation beyond it. The motion and its forces are only those within the cell. By the forces that set off that motion, the phonons' mean energy is 58 meV, and so the Huang–Rhys factor is 14. That makes the band 0.52 eV wide at half its height in the cold, and 0.57 eV at 300 K. The two states' parabolas cross 5.7 eV up, which is the classical barrier to capture without light. Any error in HSE06's gap passes into these energies.", "Where Hf has a partly filled d or f shell, its levels are less sure, since r²SCAN misplaces such a shell. Much of the conduction-band bottom lies on La, whose 4f levels r²SCAN misplaces, so the defect's levels are less sure than usual. At a charge of −1 the extra electrons spread widely from each of the search's usual starting structures that settled in PBEsol, whose conduction band lies too low. So three distorted starting structures were relaxed again at a k-point where that band lies 0.26 eV higher. None gave a settled structure with those electrons localised in the gap. A DX centre isn't ruled out.", "At a charge of 0 the electron settles on La, whose empty 4f levels r²SCAN puts too low, so that charge's energy and levels aren't settled.", "These numbers aren't settled, and are only for information. With the Fermi level at the valence-band top, the formation energy came out at 2.15 eV at a charge of 0. A localised carrier's energy is from an orbital of the distorted cell without it, and moves with its band edge from r²SCAN to HSE06. Counted from the valence-band top, the runs put the level (+1/0) at 5.17 eV.", "O₂ is taken as no richer than at 1000 K and 1 bar, and all else is at 0 K. With the Fermi level less than 3.02 eV above the valence-band top its energy is below zero, so it would form until it had pushed the Fermi level back.", "HSE06 often makes so wide a gap too narrow, by a few tenths of an eV or, in the widest, by over 2 eV, so levels may lie further from one edge or both than is given, and one just inside the true gap may be missed. The edges' error also passes into the formation energies of charged states, and of those with a shallow or localised carrier.", "The chemical potentials rest on energies at 0 K in r²SCAN, by our DFT code, of the elements, the host and any competing phases, each relaxed within its symmetry and searched for lower magnetic states in small cells. Those phases were picked from lists of known and predicted crystals by earlier calculations and learned potentials' estimates, so one may have been missed. Unmeasured cells that seem to be only the host with a little of the guest weren't counted."], "on HSE06": ["Our DFT code then relaxed the perfect cell and two of the defect's structures in HSE06, on the same lattice. The perfect cell's atoms moved by up to 0.03 Å, which gained 0.03 eV, and the defect's structures were given the same moves beforehand. The valence-band top and the gap of 5.48 eV are HSE06's by our DFT code for the crystal's own cell, whose atoms were relaxed likewise, but on a k-mesh and with its symmetry kept. That widened the gap by 0.16 eV.", "The study in r²SCAN has these doubts. At a charge of 0 the electron settles on La, whose empty 4f levels r²SCAN puts too low, so that charge's energy and levels aren't settled. The hybrid started only from its structures, so a level beside a charge of 0 isn't settled here either.", "At each structure's end our DFT code searched for a lower electronic state, with the net spin free. The atoms were held in that search, so it can miss a state that is lower only once they have moved. For the states that count it found none more than 0.03 eV lower.", "As the Fermi level rises through the gap, the defect's charge seems to go from +1 to 0. (+1/0) is shallow: no deeper state of its electron was found, and a hydrogen-like model with a calculated band mass of 0.75 free-electron masses binds it by roughly 0.014 eV. No negative state was found to be stable in the gap (but no starting structure put a second electron into the first one's distortion).", "Counting from the valence-band top, the study from r²SCAN's energies, in HSE06's gap of 5.32 eV on r²SCAN's structure, has (+1/0) at 5.17 eV. That study's energy at a charge of 0 isn't plain r²SCAN's, whose self-interaction tends to spread a carrier. The trapped electron's energy is taken from its orbital, as calculated in the same structure without that carrier. Not all of that study's levels are settled.", "At a charge of +1, it has 6 O at 2.02 Å, where Al had 6 O at 1.91 Å.", "In HSE06 some of the charge is in a band at a charge of 0, so that state is left out.", "The defect's own relaxation in HSE06 gained 0.01 eV at +1.", "Where Hf has a partly filled d or f shell, its levels are less sure, since its starting structures and spins come from semilocal functionals, and a hybrid too can misplace such a shell. Much of the conduction-band bottom lies on La, whose 4f levels r²SCAN misplaces, so the defect's levels are less sure than usual. At a charge of −1 the extra electrons spread widely from each of the search's usual starting structures that settled in PBEsol, whose conduction band lies too low. So three distorted starting structures were relaxed again at a k-point where that band lies 0.26 eV higher. None gave a settled structure with those electrons localised in the gap. A DX centre isn't ruled out.", "These further numbers aren't settled. A state at a charge of 0 isn't counted, since some of the charge is in a band. If it is counted, then by HSE06's own states, at +1 and 0, (+1/0) lies 0.03 eV inside the conduction band. The energy of so spread an electron depends on the cell. At its one k-point, the perfect crystal's lowest empty level lies 0.41 eV above the conduction-band bottom, and the electron gains up to 0.15 eV by exchange with itself.", "HSE06 often makes so wide a gap too narrow, by a few tenths of an eV or, in the widest, by over 2 eV, so levels may lie further from one edge or both than is given, and one just inside the true gap may be missed."], "on DD-RSH-CAM": ["Our DFT code then relaxed the perfect cell and two of the defect's structures in DD-RSH-CAM, on the same lattice. The perfect cell's atoms moved by up to 0.02 Å, which gained 0.02 eV, and the defect's structures were given the same moves beforehand. The valence-band top and the gap of 6.42 eV are DD-RSH-CAM's by our DFT code for the crystal's own cell, whose atoms were relaxed likewise, but on a k-mesh and with its symmetry kept. That widened the gap by 0.10 eV. DD-RSH-CAM's share of exact exchange falls from 100% at short range to 23% at long range, which is the inverse of the crystal's electronic permittivity, and is half way between at 0.3 Å.", "The study in r²SCAN has these doubts. At a charge of 0 the electron settles on La, whose empty 4f levels r²SCAN puts too low, so that charge's energy and levels aren't settled. The hybrid started only from its structures, so a level beside a charge of 0 isn't settled here either.", "At each structure's end our DFT code searched for a lower electronic state, with the net spin free. The atoms were held in that search, so it can miss a state that is lower only once they have moved. For the states that count it found none more than 0.03 eV lower.", "As the Fermi level rises through the gap, the defect's charge seems to go from +1 to 0. (+1/0) is shallow: no deeper state of its electron was found, and a hydrogen-like model with a calculated band mass of 0.75 free-electron masses binds it by roughly 0.014 eV. No negative state was found to be stable in the gap (but no starting structure put a second electron into the first one's distortion).", "Counting from the valence-band top, the study from r²SCAN's energies, in HSE06's gap of 5.3 eV, has (+1/0) at 5.17 eV. That puts (+1/0) 0.15 eV below HSE06's conduction-band bottom. That study's energy at a charge of 0 isn't plain r²SCAN's, whose self-interaction tends to spread a carrier. The trapped electron's energy is taken from its orbital, as calculated in the same structure without that carrier. Not all of that study's levels are settled.", "At a charge of +1, it has 6 O at 2.02 Å, where Al had 6 O at 1.90 Å.", "In DD-RSH-CAM some of the charge is in a band at a charge of 0, so that state is left out.", "The defect's own relaxation in DD-RSH-CAM gained 0.01 eV at +1.", "Where Hf has a partly filled d or f shell, its levels are less sure, since its starting structures and spins come from semilocal functionals, and a hybrid too can misplace such a shell. Much of the conduction-band bottom lies on La, whose 4f levels r²SCAN misplaces, so the defect's levels are less sure than usual. At a charge of −1 the extra electrons spread widely from each of the search's usual starting structures that settled in PBEsol, whose conduction band lies too low. So three distorted starting structures were relaxed again at a k-point where that band lies 0.26 eV higher. None gave a settled structure with those electrons localised in the gap. A DX centre isn't ruled out.", "These further numbers aren't settled. A state at a charge of 0 isn't counted, since some of the charge is in a band. If it is counted, then by DD-RSH-CAM's own states, at +1 and 0, (+1/0) lies 0.18 eV below the conduction-band bottom. The energy of so spread an electron depends on the cell. At its one k-point, the perfect crystal's lowest empty level lies 0.48 eV above the conduction-band bottom, and the electron gains up to 0.42 eV by exchange with itself.", "In our tests on oxides of Zn, Cd or main-group metals, DD-RSH-CAM's gap was usually wider than the measured one, in nine of them by 0.7 eV on average. So this gap may be too wide, and levels may lie nearer one edge or both than is given."]}, "run_times": ["HSE06 single point, with a search for lower states, in our DFT code (80 atoms): 240 s on 8 vCPUs (AMD EPYC).", "HSE06 relaxation, with a search for lower states, in our DFT code, 3 runs (80 atoms): 300 to 2,445 s each on 8 vCPUs (AMD EPYC, Intel Xeon).", "HSE06 band edges of the host in our DFT code (10 atoms): 9 s on 16 vCPUs (AMD EPYC).", "HSE06 relaxation of the host's own cell in our DFT code (10 atoms): 35 s on 8 vCPUs (Intel Xeon).", "HSE06 band edges of the host in our DFT code (10 atoms): 36 s on 8 vCPUs (Intel Xeon).", "DD-RSH-CAM single point, with a search for lower states, in our DFT code (80 atoms): 349 s on 8 vCPUs (AMD EPYC).", "DD-RSH-CAM relaxation, with a search for lower states, in our DFT code, 3 runs (80 atoms): 354 to 5,135 s each on 8 vCPUs (AMD EPYC, Intel Xeon).", "DD-RSH-CAM band edges of the host in our DFT code (10 atoms): 19 s on 16 vCPUs (AMD EPYC).", "DD-RSH-CAM relaxation of the host's own cell in our DFT code (10 atoms): 54 s on 8 vCPUs (Intel Xeon).", "DD-RSH-CAM band edges of the host in our DFT code (10 atoms): 38 s on 8 vCPUs (AMD EPYC).", "HSE06 single point of a reference in our DFT code, 2 runs (1 to 2 atoms): 11 to 61 s each on 8 vCPUs (AMD EPYC).", "r²SCAN single point, with a search for lower states, in our DFT code, 3 runs (80 atoms): 42 to 99 s each on 8 vCPUs (AMD EPYC, Intel Xeon).", "r²SCAN single point of a reference in our DFT code, 2 runs (1 to 2 atoms): 3 to 7 s each on 8 vCPUs (AMD EPYC)."]}